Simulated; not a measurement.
{"formula": "CaAlSiO4F", "space_group": "C2/c", "property": "phonon spectrum", "method": {"name": "harmonic phonons by finite displacements in r²SCAN", "program": "The DFT code for the forces and phonopy 4.13 for the interpolation, with our own scripts for the force constants and sums", "known_error": "In our tests of r²SCAN on insulators without moments, the highest optical frequency at Γ, without any longitudinal shift, was typically 1.3% from the measured one (91 crystals) and the entropy at 298 K 1.2% (62), with nine in ten within about 6 and 4%, but one soft polar mode was 30% too low."}, "notes": ["The force constants are from frozen waves at 6 distinct wavevectors, on a superlattice that is at least 10 Å across.", "The LO–TO splitting is from Born charges and ε∞ found by perturbation theory with r²SCAN.", "The optical frequencies at Γ are without the shift of the longitudinal modes.", "The sums over the modes are given whether or not the crystal survives to each temperature, and leave out anharmonicity and thermal expansion.", "An instability between the calculated wavevectors could be missed, as could a weak one to a uniform strain.", "The Debye temperature is that of a Debye spectrum with the same mean frequency, and can lie far from the usual one, which rests on the sound waves.", "The dispersion's lines are in the reciprocal axes of the conventional cell, and run from Γ up to the wave that doubles the primitive cell. A point with * is interpolated, which is least sure for the lowest branches, and can make a real mode imaginary. At ζ = 0 the longitudinal modes have their shift for that direction.", "Wavevectors q are in the reciprocal axes of the conventional cell. After ≡ comes the shortest equivalent one.", "The remaining notes are on the crystal's structure and ground state.", "The gap in r²SCAN is typically 20 to 30% too narrow, by our tests."], "structure": {"cell": {"a": 6.445, "b": 8.503, "c": 6.923, "beta": 114.81}, "sites": [["Ca", "4e", 0, 0.3356, 0.25], ["Al", "4a", 0, 0, 0], ["Si", "4e", 0, 0.6855, 0.25], ["O", "8f", 0.0981, 0.2054, 0.6113], ["O", "8f", 0.196, 0.4345, 0.9075], ["F", "4e", 0, 0.0676, 0.25]], "relaxed_in": "r²SCAN", "starting_structure": "a measured one from the Crystallography Open Database"}, "values": {"has_imaginary_modes": false, "highest_frequency_cm-1": 1034, "optical_frequencies_at_gamma_cm-1": [91, 114, 144, 171, 210, 213, 229, 253, 254, 307, 312, 312, 316, 323, 339, 344, 362, 365, 370, 374, 390, 408, 412, 431, 444, 468, 475, 512, 524, 533, 574, 576, 586, 590, 591, 613, 614, 881, 881, 883, 892, 924, 925, 944, 979], "highest_longitudinal_frequency_at_gamma_cm-1": 1034, "frequencies_at_zone_boundary_cm-1": {"q = (1/2, 1/2, 1/2)": [80, 122, 139, 165, 169, 177, 202, 223, 231, 232, 236, 257, 278, 280, 295, 298, 321, 342, 347, 357, 380, 393, 396, 410, 419, 421, 434, 442, 465, 469, 496, 506, 528, 568, 574, 577, 607, 621, 623, 649, 876, 878, 896, 918, 926, 943, 956, 1029], "q = (1, 0, 0) ≡ (0, 1, 0)": [83, 106, 142, 170, 190, 203, 205, 213, 230, 250, 251, 280, 282, 298, 314, 317, 322, 342, 344, 348, 351, 359, 369, 396, 404, 423, 425, 462, 473, 481, 509, 526, 558, 562, 575, 576, 603, 611, 623, 633, 874, 874, 889, 903, 945, 955, 973, 1024], "q = (1/2, 1/2, 0)": [90, 110, 120, 164, 168, 183, 198, 199, 223, 232, 243, 268, 269, 293, 299, 305, 321, 324, 345, 355, 369, 373, 382, 400, 407, 418, 430, 454, 490, 494, 516, 519, 533, 550, 558, 595, 606, 614, 617, 660, 867, 889, 893, 920, 932, 948, 950, 1025], "q = (0, 0, 1/2)": [97, 97, 113, 113, 159, 159, 186, 186, 244, 244, 256, 256, 269, 269, 312, 312, 324, 324, 350, 350, 365, 365, 397, 397, 442, 442, 455, 455, 480, 480, 508, 508, 544, 544, 576, 576, 603, 603, 636, 636, 883, 883, 886, 886, 935, 935, 999, 999], "q = (1, 0, 1/2) ≡ (0, 1, 1/2)": [114, 114, 167, 167, 189, 189, 218, 218, 229, 229, 250, 250, 296, 296, 329, 329, 340, 340, 342, 342, 371, 371, 395, 395, 408, 408, 420, 420, 477, 477, 524, 524, 552, 552, 584, 584, 595, 595, 623, 623, 882, 882, 893, 893, 949, 949, 997, 997]}, "dispersion_cm-1": {"(ζ, 0, 0)": {"ζ = 0": [0, 0, 0, 91, 116, 144, 171, 213, 217, 229, 253, 267, 309, 312, 312, 316, 323, 339, 344, 362, 365, 370, 375, 390, 408, 413, 431, 468, 475, 512, 524, 532, 551, 574, 576, 590, 591, 613, 614, 620, 881, 881, 883, 912, 925, 944, 979, 1021], "ζ = 1/2*": [95, 107, 126, 139, 165, 194, 198, 217, 222, 240, 246, 257, 275, 286, 306, 316, 319, 335, 336, 358, 359, 375, 385, 397, 406, 427, 434, 441, 454, 501, 512, 523, 535, 552, 563, 592, 615, 621, 627, 636, 870, 895, 897, 913, 927, 937, 981, 1009], "ζ = 1": [83, 106, 142, 170, 190, 203, 205, 213, 230, 250, 251, 280, 282, 298, 314, 317, 322, 342, 344, 348, 351, 359, 369, 396, 404, 423, 425, 462, 473, 481, 509, 526, 558, 562, 575, 576, 603, 611, 623, 633, 874, 874, 889, 903, 945, 955, 973, 1024]}, "(0, ζ, 0)": {"ζ = 0": [0, 0, 0, 91, 114, 144, 171, 210, 213, 229, 253, 254, 307, 312, 316, 317, 323, 339, 343, 362, 365, 372, 374, 401, 412, 431, 437, 444, 468, 512, 523, 533, 571, 574, 585, 586, 590, 591, 613, 636, 881, 883, 892, 904, 924, 925, 979, 1034], "ζ = 1/2*": [66, 84, 110, 117, 178, 188, 204, 214, 232, 243, 249, 259, 269, 280, 283, 305, 318, 333, 345, 361, 364, 381, 395, 399, 408, 422, 443, 452, 496, 503, 518, 522, 529, 563, 567, 592, 599, 613, 617, 635, 878, 882, 892, 897, 935, 948, 967, 1031], "ζ = 1": [83, 106, 142, 170, 190, 203, 205, 213, 230, 250, 251, 280, 282, 298, 314, 317, 322, 342, 344, 348, 351, 359, 369, 396, 404, 423, 425, 462, 473, 481, 509, 526, 558, 562, 575, 576, 603, 611, 623, 633, 874, 874, 889, 903, 945, 955, 973, 1024]}, "(0, 0, ζ)": {"ζ = 0": [0, 0, 0, 91, 144, 146, 171, 213, 218, 229, 253, 255, 308, 312, 312, 316, 323, 339, 351, 362, 365, 370, 386, 390, 408, 416, 431, 468, 475, 499, 512, 524, 551, 574, 576, 586, 590, 591, 614, 669, 881, 881, 883, 893, 925, 944, 979, 1012], "ζ = 1/4*": [55, 68, 101, 102, 138, 159, 168, 205, 228, 238, 248, 256, 286, 301, 312, 314, 327, 329, 344, 352, 366, 377, 393, 402, 410, 421, 451, 470, 475, 492, 496, 524, 548, 564, 577, 580, 590, 601, 619, 659, 882, 882, 883, 891, 928, 941, 986, 1009], "ζ = 1/2": [97, 97, 113, 113, 159, 159, 186, 186, 244, 244, 256, 256, 269, 269, 312, 312, 324, 324, 350, 350, 365, 365, 397, 397, 442, 442, 455, 455, 480, 480, 508, 508, 544, 544, 576, 576, 603, 603, 636, 636, 883, 883, 886, 886, 935, 935, 999, 999]}}, "density_of_states": {"bin_width_cm-1": 100, "percent_of_modes": [2, 11, 17, 18, 14, 13, 7, 0, 6, 8, 2]}, "mean_frequency_cm-1": 461, "mean_frequency_by_element_cm-1": {"Ca": 224, "Al": 436, "Si": 595, "O": 512, "F": 384}, "debye_temperature_of_the_mean_frequency_K": 885, "widest_gap_cm-1": 194, "branch_groups": [{"branches": 40, "range_cm-1": [0, 673], "kinetic_energy_percent": {"O": 46, "Ca": 15, "F": 15, "Al": 15}}, {"branches": 8, "range_cm-1": [867, 1034], "kinetic_energy_percent": {"O": 69, "Si": 29}}], "zero_point_energy_meV_per_atom": 85.8, "vibrational_free_energy_meV_per_atom": {"50 K": 86, "100 K": 85, "200 K": 79, "298 K": 68, "600 K": 0, "1000 K": -143}, "vibrational_entropy_J_per_K_mol_atoms": {"50 K": 0.5, "100 K": 2.5, "200 K": 8.4, "298 K": 14.3, "600 K": 28.1, "1000 K": 39.9}, "isochoric_heat_capacity_J_per_K_mol_atoms": {"50 K": 1.3, "100 K": 5.1, "200 K": 12.4, "298 K": 16.8, "600 K": 22.1, "1000 K": 23.8}, "isochoric_specific_heat_at_298_K_J_per_g_K": 0.753, "mean_on_site_force_constant_N_per_m": {"Ca": 150, "Al": 342, "Si": 733, "O": 311, "F": 194}, "rms_displacement_along_one_axis_at_298_K_Å": {"Ca": 0.09, "Al": 0.06, "Si": 0.056, "O": 0.074, "F": 0.078}, "rms_displacement_along_one_axis_at_0_K_Å": {"Ca": 0.05, "Al": 0.042, "Si": 0.039, "O": 0.053, "F": 0.054}, "rms_displacement_by_axis_at_298_K_Å": {"Ca": {"a": 0.093, "b": 0.062, "c": 0.124}, "Al": {"a": 0.061, "b": 0.06, "c": 0.059}, "Si": {"a": 0.054, "b": 0.053, "c": 0.061}, "O": {"a": 0.071, "b": 0.069, "c": 0.084}, "F": {"a": 0.094, "b": 0.069, "c": 0.06}}}, "measured": ["Measured: heat capacity 137.4 J/(mol K), or 17.18 J/(K·mol of atoms) (powder, 300 K, DSC).", "Measured: heat capacity 17.18 J/(K·mol of atoms) (powder, 300 K, DSC).", "Measured: heat capacity 137.4 J/(mol K) (powder, 300 K, DSC).", "Measured: standard entropy 115.4 J/(mol K) (298.15 K, relaxation calorimetry and DSC).", "Measured: standard entropy 115.4 J/(mol K), or 14.43 J/(K·mol of atoms) (298.15 K, relaxation calorimetry and DSC)."], "ground_state": {"method": "r²SCAN", "program": "dft", "energy_above_hull_meV_per_atom": 0, "magnetic_order": "none"}, "notes_on_the_results": {"notes": ["The zone's boundary is listed only where a wave doubles the cell. The softest mode there has 59% of its kinetic energy on Ca and 24% on O. Ca moves furthest."]}, "run_times": {"this_property": ["r²SCAN single point, 31 runs (16 atoms, 64 k-points): 13 to 18 s each on 4 vCPUs (AMD EPYC), summing to 8.0 min.", "r²SCAN single point, 90 runs (32 atoms, 32 k-points): 8 to 21 s each on 16 vCPUs (AMD EPYC), summing to 17 min.", "r²SCAN DFPT permittivity and Born charges with their ground state (16 atoms, 63 k-points, further k-points of its own for the field's response): 8 s on 16 vCPUs (AMD EPYC).", "phonopy, phonon spectrum and thermal properties from given force constants (16 atoms): 6 s on 4 vCPUs (AMD EPYC).", "phonopy, phonon density of states from given force constants (16 atoms): 3 s on 4 vCPUs (AMD EPYC).", "phonopy, phonon dispersion from given force constants (16 atoms): 1 s on 4 vCPUs (AMD EPYC).", "Together these used 5.1 vCPU-hours."]}}